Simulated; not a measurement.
{"formula": "C10H13N5O4", "space_group": "P2_1", "property": "refractive index and optical absorption", "method": {"name": "r²SCAN+rVV10 by independent particles, moved to HSE06's gap, without excitons, local fields, phonons or spin–orbit coupling", "program": "dft", "known_error": "In our tests on three crystals of molecules or rare-gas atoms the refractive index was 6 to 9% too high, partly because their relaxed cells are denser than the measured ones."}, "notes": ["Local fields, which are strong in a molecule or a molecular ion, would lower the index most along its bonds, and can halve the birefringence, though they hardly changed a carbonate's.", "The onsets rest on HSE06's gap, which is too narrow in such crystals, and leave out excitons, which lower a real edge and so take back much of that error, or reverse it. In our two tests, that gap lay 0.3 and 0.4 eV above the measured edge of absorption.", "Coordinates of k are in the reciprocal axes of the conventional cell.", "The remaining notes are on the crystal's structure and ground state.", "In a crystal of molecules, the gap in r²SCAN+rVV10 was typically 35 to 45% narrower than by G₀W₀ in our tests."], "values": {"refractive_index_at_long_wavelengths": 1.69, "electronic_permittivity": 2.86, "refractive_index_at_589_nm": 1.72, "refractive_index_at_589_nm_by_polarisation": {"at 5° from a": 1.62, "along b": 1.68, "nearly perpendicular to the ab plane": 1.86}, "birefringence_at_long_wavelengths": 0.207, "birefringence_at_589_nm": 0.236, "abbe_number": 30, "onset_of_direct_absorption_at_1_per_μm_eV": 4.75, "onset_above_band_gap_eV": 0.02, "onset_of_direct_absorption_at_10_per_μm_eV": 4.75, "direct_absorption_at_589_nm_per_μm": 0, "efficiency_of_an_ideal_solar_cell_0.5_μm_thick_by_direct_absorption_percent": 0.0}, "structure": {"cell": {"a": 4.394, "b": 11.339, "c": 11.431, "beta": 90.91}, "sites": [["C", "2a", 0.0354, 0, 0.4183], ["C", "2a", 0.1881, 0.9588, 0.3103], ["C", "2a", 0.3285, 0.7061, 0.9679], ["C", "2a", 0.3273, 0.78, 0.7661], ["C", "2a", 0.3657, 0.8605, 0.2921], ["C", "2a", 0.3407, 0.2965, 0.8873], ["C", "2a", 0.3541, 0.4558, 0.2895], ["C", "2a", 0.3483, 0.3684, 0.0885], ["C", "2a", 0.446, 0.7598, 0.3693], ["C", "2a", 0.4527, 0.3685, 0.2003], ["H", "2a", 0.0089, 0.1723, 0.397], ["H", "2a", 0.0995, 0.9425, 0.4913], ["H", "2a", 0.0728, 0.6405, 0.8313], ["H", "2a", 0.1149, 0.3358, 0.8852], ["H", "2a", 0.2128, 0.4958, 0.5926], ["H", "2a", 0.1859, 0.1825, 0.5743], ["H", "2a", 0.1784, 0.5137, 0.2532], ["H", "2a", 0.1871, 0.4337, 0.0562], ["H", "2a", 0.2651, 0.4107, 0.3661], ["H", "2a", 0.3045, 0.6841, 0.3436], ["H", "2a", 0.3874, 0.7823, 0.4594], ["H", "2a", 0.333, 0.2101, 0.8469], ["H", "2a", 0.4529, 1.0097, 0.6809], ["O", "2a", 0.1273, 0.1169, 0.4467], ["O", "2a", 0.2191, 0.6435, 0.0433], ["O", "2a", 0.2189, 0.7712, 0.6657], ["O", "2a", 0.2403, 0.2336, 0.6411], ["N", "2a", 0.1768, 0.0216, 0.2093], ["N", "2a", 0.2351, 0.7045, 0.8532], ["N", "2a", 0.339, 0.9693, 0.1297], ["N", "2a", 0.4518, 0.871, 0.1793], ["N", "2a", 0.4431, 0.2877, 0.0072]], "relaxed_in": "r²SCAN+rVV10", "starting_structure": "a measured one from the Crystallography Open Database"}, "ground_state": {"method": "r²SCAN+rVV10", "program": "dft", "energy_above_hull_meV_per_atom": 232, "magnetic_order": "none"}, "notes_on_the_results": {"notes": ["Every transition is moved up by 0.90 eV, which makes the least direct gap 4.75 eV, as in HSE06. The band gap in HSE06 is 4.73 eV, and without phonons nothing is absorbed between the two.", "The transition across r²SCAN+rVV10's least direct gap, at a point near k = (0.14, 0, 0.03), is weak: its Kane energy 2|p|²/m is 0.40 eV, as a mean over polarisations. The first transition at that point whose mean Kane energy is 1 eV or more lies 0.08 eV higher. But absorption is strong just above that gap, so the transition across the least direct gap doesn't describe the edge.", "Some polarisation reaches 1 per μm at 4.75 eV, and at 4.99 eV all of them do, a spread of 0.24 eV. The first polarisation lies at 21° from c and the last at 19° from a, 89° apart.", "Up to 12 eV, the mean ε₂, smoothed by 0.1 eV, has peaks of 3.0 at 4.9 eV, 2.9 at 6.2 eV, 3.0 at 7.3 eV and 1.4 at 8.8 eV.", "The remaining notes are on the crystal's structure and ground state.", "Its volume ends 5% smaller than in the measured structure from which it began. The calculation leaves out thermal and zero-point expansion."]}, "run_times": {"this_property": ["HSE06 single point with band energies (64 atoms, 12 k-points, bands at 10 k-points): 44 s on 16 vCPUs (AMD EPYC).", "r²SCAN+rVV10 single point with independent-particle optics (64 atoms, 32 k-points, 247 bands, k·p interpolation between the k-points): 1.7 min on 16 vCPUs (Intel Xeon).", "r²SCAN+rVV10 single point with independent-particle optics (64 atoms, 32 k-points, 1 k-point for the optics, 93 empty bands): 63 s on 16 vCPUs (Intel Xeon).", "Together these used 56 vCPU-minutes."]}}